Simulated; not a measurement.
{"film": "Ni", "face": "Ni(111)", "precursor": "NiCp2", "co_reactants": ["CH3CH(CH3)OH"], "abbreviations": {"CpH": "cyclopentadiene, C5H6", "Cp": "cyclopentadienyl, C5H5"}, "about": "A calculated cycle of thermal atomic layer deposition (ALD), in growth on one face of the film itself, so it says nothing of nucleation on another material. Its values are calculated, and use a measurement only where they say so. The precursor and the process may never have been tried, and volatility wasn't calculated. * marks an adsorbed species, (g) a gas and (s) a solid. Formulas show which atoms are joined, and no multiple bonds.", "caveat": "In rev-vdW-DF2's tests of this slab with Cl, CO and an adatom, a finer k-mesh than the energies' moved an energy of adsorption by up to 0.01 eV (0.8%), a wider cell (where the site was the same) by 0.007 eV (0.4%), and more held layers by 0.01 eV (0.6%), where the percentages are of those energies' mean size. r²SCAN+rVV10 makes the clean slab a stronger magnet than rev-vdW-DF2 does (0.81 μB an atom against 0.65), and can stand apart on it: counted from CH₄ and H₂, it puts a C atom 0.48 eV higher, against at most 0.13 on the pure metals without spin.", "series": ["Thermal ALD on Ni(111) with CH3CH(CH3)OH, in which the metal's precursor changes", "Thermal ALD on Ni(111) from NiCp2, in which the co-reactant changes", "Thermal ALD from NiCp2 and CH3CH(CH3)OH, in which the film or its face changes"], "conditions": "NiCp2 at 10 Pa for 2 s, then CH3CH(CH3)OH at 100 Pa for 10 s, each followed by 5 s in vacuum.", "method": {"slab": "The slab was cut from the crystal at rev-vdW-DF2's lattice (a = 3.497 Å), and is 6.1 Å thick, with its lowest 50% of atoms held. It's a magnet in rev-vdW-DF2, with up to 0.7 μB on an atom, and the learned potentials that proposed its structures take no spin.", "dft": "Plane-wave PAW DFT in our DFT code. Each adsorbed fragment and each step was calculated alone on a slab about 11 to 14 Å wide. Learned potentials proposed poses and paths, and rev-vdW-DF2 gave the structures and the adsorbates' harmonic vibrations. r²SCAN+rVV10, optB88-vdW and RPBE are single points on those. optB88-vdW is close kin to rev-vdW-DF2, so their agreement shows little. RPBE has no dispersion, and can leave a molecule unbound on those structures, which acts as a false barrier to its landing, so its kinetics means little for bulky precursors.", "network": "The steps were listed by rule: the loss of each ligand, the scissions of small fragments, chosen transfers of H and of ligands, and the ways to volatile products. A step outside that list may be faster. A metal complex or silane that any of our cycles doses is taken only in the pose in which it lands, even where a step makes it on the face. Some have a form that is lower by 0.2 to about 2 eV, so such a step can be far too slow. A larger ligand breaks down only by the one or two routes that a rough search with the learned potential PET-MAD found easiest, and takes H in one order. That choice matters: for one Ru precursor, adding other cycles' carbon fragments cut the growth 7 to 600 times, and the precursor's own deposition thousands of times.", "rates": "Harmonic transition-state theory, on the adsorbates' own modes less a saddle's lowest, with those under 50 cm⁻¹ raised to that, and ideal gases with their full entropy. There's no tunnelling, and equivalent paths count once. Diffusion and a molecule's landing in its adsorbed state are assumed to have no barrier. An atom joins or leaves a solid, with no barrier, as a bare adatom. On a flat face a lone one usually lies well above the solid, so the last ligand may leave more easily at a real step or island. A metal atom can also do so with one of the face's O, as at a kink, and in a further run with one halogen. Either can give etching, which may or may not be real. Where DFT's layers of a compound film's own elements, or of Al or Zn, gather into islands, atoms also pass straight between those and the solids, which can speed etching as well as growth, though a step's values are a lone adatom's. Other atoms first have to leave theirs.", "simulation": "Our own mean-field rate equations, with 15 sites a nm² and nothing fitted to measurements, ran from the clean face for up to 100 cycles. Residues can go on building up for thousands, so even a growth that isn't marked as still changing may later fall, or stop. By-products never return, one with a metal, Si or B but no C or H leaves no faster than its vapour pressure in that functional allows (where it isn't also a reactant, and the calculated solids and 100 Pa of O2 can make it up; RPBE's is often many powers of ten above the others', and can give false etching), and the face keeps its structure. In a cycle, residues stay on top and block the face, and a solid that their chemical potentials favour is only noted. The precursor was also run by itself, on the steps that all its cycles on this face share, and once more with its metal's carbides, nitrides, oxides and phosphides free to grow and one atomic layer of the film within reach. Any carbon of its own can also become graphite, with no barrier, in a third such run, and in no other. In those three its own O, and its N except on a nitride, are crowded as its other fragments are. No other solid has a surface of its own, so the model can miss the growth of an oxide that ends a real window. The cycles ended sooner only where they repeated exactly, or were very slow to integrate. Any others are marked as still changing if their deposit varied by over 5% plus 0.005 atoms a nm² in the last 30, unless they swing. A swing's mean can depend on the time steps. Bare foreign adatoms that are under 1e-20 a site name no solid, unless the face also holds islands of them, or bare carbon chains.", "crowding": "A fragment's binding weakens as in DFT's layers of it, or of one with the same two or more atoms other than H, and steeply beyond the densest, which a small cell can make too sharp for a large ligand. Any other, and NH3, is raised by the layer's spreading pressure times its van der Waals footprint, and if it's volatile by at most its binding. Any attraction in DFT's layers is left out, unless single atoms gather into islands. A gas with a calculated vapour pressure counts as volatile above 1e-4 Pa, a sharp switch that can itself start or stop the growth. Only this cycle's own layers lend their curves, so another cycle on this face may crowd the same fragment differently. A molecule that may lie on top of the layer takes almost no room, so one that evaporates slowly can pile up past a layer. A metal complex's saddle is raised as its reactants are, and any other by the mean of its two sides. There are no hydrogen bonds between unlike species, so NH3 and H2O are hindered too much. In 5678 of our rev-vdW-DF2 calculations of a fragment or a saddle in a layer of another, made after this rule was chosen, the mean rise was 0.52 eV, and 0.80 eV by this rule, whose mean error was 0.50 eV (77% of the rises' mean size). 40% of those layers were of O, CO, Cl or F, and 75% on pure metals. A full layer can jam, since a step's products need their whole size in it, which can give a false lack of growth. Growth can be very sensitive to those sizes: making one residue 7% smaller cut one cycle's a hundredfold, and giving fragments that differ only in H their own sizes, in place of one, moved some onsets by over 200 K, in several functionals alike. The model also assumes that H crowds only H, that bare metal atoms crowd only each other, that a co-reactant's own O, N, halogen, Si, B, Al or Zn species crowd only each other (but for O beside a halide or oxide precursor), and that all the rest crowd each other. In DFT's layers those groups do crowd each other. The assumption stands in for a real layer's defects and for reactions on top of it, so the groups' amounts can add up to more than a real face holds. One further run has a single group. Where a layer was calculated in two cells, and its lone fragment binds more strongly in the wider one than in the narrower, that gain is left out, as is any smaller repulsion."}, "checks_against_measurements": ["This model missed our pass mark against published processes (70% of each outcome right, and temperatures within 50 K, better than guessing their median and 75% in order). So did an earlier version, whose cases guided its changes. It ran at its own doses, on flat faces, and is fitted to no case, but wasn't built blind to any. Growth counted, self-limited or not, at any temperature that the paper tried, unless one foreign solid stayed favoured. The figures are rev-vdW-DF2's. Its new cases are too few for a pass. Of 6 processes that grew the metal, it grew it in 3, but all of those are just old cases with one more dose. In 6 that grew an oxide or a nitride, it grew no metal, but nothing else either. For 7 precursors, its temperatures of decomposition were a mean 219 K from the published ones (42% of the absolute temperature; +162 K with its sign), or 120 K (23%; +40 K) if their carbon can become graphite, against 85 K for guessing their median. Many of the published ones are only upper bounds, and one is disputed. On the old cases, which are no test of the changes, it grew the metal in 19 of the 24 that did (RPBE in 4, and rev-vdW-DF2 in 2 if every adsorbate crowds every other), and wrongly in 3 of the 11 that didn't. It was off by 78 K (16%; +58 K) in 18 lowest reported temperatures of growth, against 47 K for guessing, and by 267 K (50%; +255 K) in 8 of decomposition, or 126 K (24%; +37 K) with graphite, against 86 K. Temperatures outside 50 to 650 °C count as those ends, and without graphite 9 of the 15 precursors didn't decompose below 650 °C. Most of the processes that grew the metal burn the ligands of Ru, Rh or Ir, and none confirms the model's growth from a chloride, or of a silicide or an aluminide.", "The model also missed our pass mark on published processes for Co, Cu, Ni, Pt, W and four nitrides, with no silicide or aluminide among them. They were listed beforehand, but the model was then changed after runs on closely related cycles, and a few weren't calculated. In rev-vdW-DF2 it grew the metal in 13 of 15 that did (7 if every adsorbate crowds every other, and 4 in RPBE), though two of those were only a Cu precursor's own decomposition. The count stayed at 13 until more of nitrogen's steps were added, which made it 14, but that came after these results had been seen, so the gain is no test. It grew the metal in just 2 of 12 more that had been set aside as poorer tests. It grew a conducting nitride in 2 of 10 that did, and only from 450 °C. Of 28 that gave an oxide, another nitride or nothing, it wrongly grew the conductor in 11 (4 with that crowding), and nothing in 14. With O₂ or O₃ as the only co-reactant, all 12 processes of Co, Cu, Ni and W really gave oxides, but it gave the metal in 7. It was off by a mean 122 K (23% of the absolute temperature; +89 K with its sign) in 11 lowest reported temperatures of growth, most of all on the nitrides, against 79 K for guessing their median. In 11 temperatures of decomposition, many only bounds and none on Cu or Ni, it was off by 264 K (51%; +264 K), or 135 K (26%; +84 K) with graphite, against 66 K. Those figures count as 650 °C the 2 that didn't grow below that, and the 7 that didn't decompose (1 with graphite).", "Against the tabulated enthalpies of 26 whole reactions of 12 precursors (halides, carbonyls and RuO₄), for each molecule of precursor, the mean absolute error was 1.57 eV (47% of the mean size) in rev-vdW-DF2, 1.59 (47%) in r²SCAN+rVV10, 1.94 (57%) in optB88-vdW and 1.76 (52%) in RPBE. Every one was too far uphill in every method, so the methods' spread doesn't show this error. VASP repeated three of them in all but RPBE, and was a further 0.05 to 0.36 eV uphill (2% to 13% of the error). In rev-vdW-DF2, 93 differences between them of over 0.3 eV (5.1 on average) were 15% off, and 95% had the right sign. So rev-vdW-DF2 missed our pass mark (0.5 eV and 15%). For 3 that burn two precursors' ligands, the mean absolute error was 5.53 eV (8.9% of the mean size) in rev-vdW-DF2, 4.46 (7.1%) in r²SCAN+rVV10, 5.67 (9.1%) in optB88-vdW and 4.88 (7.8%) in RPBE. So rev-vdW-DF2 missed our pass mark (the same).", "Against 15 barriers of small molecules on Ru, Rh, Ir and NiAl, derived from measurements (three are those of functionals that match molecular beams, one of them RPBE), the mean absolute error was 0.41 eV (46% of the mean size) in rev-vdW-DF2, 0.50 (55%) in r²SCAN+rVV10, 0.35 (39%) in optB88-vdW and 0.16 (18%) in RPBE. On average rev-vdW-DF2 put the 7 from the gas 0.56 eV (77%) too low, the 5 splittings on the surface 0.29 eV (31%) too low and the 3 recombinations 0.28 eV (22%) too high. In rev-vdW-DF2, 29 differences between them of over 0.2 eV (0.87 on average) were 58% off, and 86% had the right sign. So rev-vdW-DF2 missed our pass mark (0.2 eV and 25%, with differences under 50% off and 85% right in sign). RPBE met it. Trends between faces are barely tested. No measured case had a halogen, a precursor or a large ligand, or was on Mo or a silicide.", "Against 9 binding energies of H, O and small molecules on Ru, Rh and Ir, derived from measurements, the mean absolute error was 0.33 eV (29% of the mean size) in rev-vdW-DF2, 0.49 (43%) in r²SCAN+rVV10, 0.33 (29%) in optB88-vdW and 0.29 (25%) in RPBE. In rev-vdW-DF2, all of them were too strong. RPBE's error is mostly that of NH₃ and two alkanes, which it binds too weakly or not at all. In rev-vdW-DF2, 7 differences between them of over 0.2 eV (0.61 on average) were 25% off, and 100% had the right sign. So rev-vdW-DF2 missed our pass mark (0.2 eV and 25%, with differences under 50% off and 85% right in sign). Trends between faces are barely tested. No measured case had a halogen, a precursor or a large ligand, or was on Mo or a compound."], "this_network": {"fragments": 79, "steps": {"with a saddle": 105, "with no saddle on their lowest proposed path": 1, "with an estimated top": 2}, "layers": 12}, "how_steps_are_given": "Each functional's list is the reaction energy and the barrier (electronic, in eV), and log10 of the rate constant per second at 200, 300 and 400 °C. All are for the bare face, and count from reactants that lie apart, so crowding changes them. A rate is the constant times each reactant's coverage, and a landing's is for one site at its dose's pressure. The bonds and the prefactor are rev-vdW-DF2's, and the prefactor goes with the electronic barrier at 300 °C. The lists of fastest steps rank only scissions, chosen transfers and desorption, and not additions or most other reverse steps, which may be faster.", "cycle": {"simulation": "rev-vdW-DF2's at 400 °C", "outcome": "no growth of Ni, with solid C favoured", "route": "A closed route for one unit of film, which doesn't run at any useful rate. It's pieced together from the commonest steps in any of that simulation's cycles, with a preference for taking up a co-reactant and for ordinary by-products.", "net": {"reaction": "NiCp2(g) + CH3CH(CH3)OH(g) → Ni(s) + 2 CpH(g) + CH3C(CH3)O(g)", "electronic energy, and free energy at 200, 300 and 400 °C with each gas at 1 bar, in eV": {"rev-vdW-DF2": [-0.18, -1.1, -1.27, -1.44], "r²SCAN+rVV10": [0.32, -0.61, -0.78, -0.94], "optB88-vdW": [-0.23, -1.15, -1.32, -1.49], "RPBE": [-0.36, -1.29, -1.46, -1.62]}, "agreement": "The functionals agree on the sign at 300 °C, where they differ by up to 0.68 eV, or 56% of its mean size.", "by_other_methods": {"about": "Enthalpy at 298 K, partly from measurement. The gases and the solid's free atoms are in each method, in Gaussians, with rev-vdW-DF2's vibrations. The atoms condense by their elements' measured enthalpies of sublimation (CRC Handbook, 2000), and a compound forms from its elements in rev-vdW-DF2. It has no spin–orbit coupling, whose lowering of a heavy atom would put deposition further downhill. No rate or simulation uses it. Against the tabulated enthalpies of 12 reductions of gaseous halides and oxides by H₂, the mean absolute error was 0.46 eV (20% of the mean size) in ωB97M-V, 0.55 (23%) in ωB97M(2) and 0.35 (15%) in CCSD(T). So ωB97M-V missed our pass mark (0.5 eV and 15%). On the 26 reactions by which the slabs' methods were checked, the mean absolute error was 0.72 eV (21% of the mean size) in ωB97M-V, 0.85 (25%) in ωB97M(2) and 0.32 (9.4%) in CCSD(T). On the 3 that burn ligands, the mean absolute error was 1.68 eV (2.7% of the mean size) in ωB97M-V, 1.68 (2.7%) in ωB97M(2) and 0.32 (2.1%) in CCSD(T) (on the 1 that gave a value). No scored case had Rh or Ir. The double hybrid ωB97M(2) can break down on Ni and Co complexes: it gives 4.0 eV for Ni(CO)4 → Ni + 4 CO, over twice CCSD(T)'s 1.9. No scored case had Co.", "enthalpy_at_25_°C_eV": {"CCSD(T)": 0.5, "ωB97M-V": -0.17, "ωB97M(2)": 0.79}}}, "doses": [{"dose": "NiCp2", "sum": "NiCp2(g) + CCHCHC* → Ni(s) + 2 CpH(g) + 2 C2*", "steps": [{"step": "NiCp2(g) → NiCp2*", "rev-vdW-DF2": [-1.74, 0.0, 3.8, 3.7, 3.7], "r²SCAN+rVV10": [-1.64, 0.0, 3.8, 3.7, 3.7], "optB88-vdW": [-1.64, 0.0, 3.8, 3.7, 3.7], "RPBE": [0.05, 0.05, -1.2, -1.0, -0.8]}, {"step": "NiCp2* → Ni(Cp)* + (Cp)*", "note": "Its top isn't a converged saddle, but is held where a learned potential's was.", "rev-vdW-DF2": [-1.81, 0.5, 7.1, 7.9, 8.4], "r²SCAN+rVV10": [-1.78, 0.47, 7.4, 8.1, 8.7], "optB88-vdW": [-1.85, 0.55, 6.5, 7.4, 8.0], "RPBE": [-1.52, 0.67, 5.3, 6.4, 7.2], "log10_prefactor": 12.2}, {"step": "Ni(Cp)* → Ni* + (Cp)*", "rev-vdW-DF2": [0.13, 0.41, 8.2, 8.8, 9.2], "r²SCAN+rVV10": [0.18, 0.49, 7.2, 8.0, 8.6], "optB88-vdW": [0.22, 0.5, 7.1, 7.9, 8.5], "RPBE": [0.79, 1.14, 0.3, 2.3, 3.7], "bonds_at_the_saddle": "Ni–C 2.63 Å", "log10_prefactor": 12.3}, {"step": "CCHCHC* → 2 CHC*", "rev-vdW-DF2": [0.29, 1.38, -0.5, 2.0, 3.8], "r²SCAN+rVV10": [0.21, 1.32, 0.2, 2.5, 4.2], "optB88-vdW": [0.34, 1.45, -1.2, 1.4, 3.3], "RPBE": [0.37, 1.49, -1.6, 1.1, 3.0], "bonds_at_the_saddle": "C–C 1.98 Å", "log10_prefactor": 14.2}, {"step": "CHC* → C2* + H*", "times": "2", "rev-vdW-DF2": [0.51, 1.3, 1.0, 3.1, 4.7], "r²SCAN+rVV10": [0.42, 1.28, 1.2, 3.3, 4.8], "optB88-vdW": [0.53, 1.35, 0.4, 2.6, 4.2], "RPBE": [0.57, 1.35, 0.4, 2.7, 4.3], "bonds_at_the_saddle": "C–H 1.46 Å", "log10_prefactor": 14.5}, {"step": "(Cp)* + H* → CpH*", "times": "2", "rev-vdW-DF2": [0.65, 0.91, 3.4, 5.1, 6.3], "r²SCAN+rVV10": [0.73, 0.94, 3.2, 4.9, 6.1], "optB88-vdW": [0.58, 0.95, 3.0, 4.8, 6.0], "RPBE": [0.52, 0.9, 3.5, 5.2, 6.4], "bonds_at_the_saddle": "C–H 1.42 Å", "log10_prefactor": 13.1}, {"step": "CpH* → CpH(g)", "times": "2", "rev-vdW-DF2": [1.73, 1.73, -0.6, 2.6, 4.7], "r²SCAN+rVV10": [1.86, 1.86, -1.9, 1.4, 3.8], "optB88-vdW": [1.64, 1.64, 0.4, 3.3, 5.4], "RPBE": [0.25, 0.25, 13.0, 13.1, 13.1], "log10_prefactor": 17.7}, {"step": "Ni* → Ni(s)", "reaction_energy_eV": {"rev-vdW-DF2": -1.17, "r²SCAN+rVV10": -1.26, "optB88-vdW": -1.11, "RPBE": -1.05}}]}, {"dose": "CH3CH(CH3)OH", "sum": "CH3CH(CH3)OH(g) + 2 C2* → CH3C(CH3)O(g) + CCHCHC*", "steps": [{"step": "CH3CH(CH3)OH(g) → CH3CH(CH3)OH*", "rev-vdW-DF2": [-0.72, 0.0, 5.0, 5.0, 4.9], "r²SCAN+rVV10": [-0.9, 0.0, 5.0, 5.0, 4.9], "optB88-vdW": [-0.81, 0.0, 5.0, 5.0, 4.9], "RPBE": [0.09, 0.09, -0.1, 0.3, 0.6]}, {"step": "CH3CH(CH3)OH* → CH3CH(CH3)O* + H*", "rev-vdW-DF2": [0.85, 5.9, 7.2, 8.1], "r²SCAN+rVV10": [-0.93, 0.76, 6.9, 8.0, 8.8], "optB88-vdW": [-0.66, 0.89, 5.5, 6.8, 7.8], "RPBE": [-0.32, 1.07, 3.6, 5.3, 6.5], "bonds_at_the_saddle": "O–H 1.26 Å", "log10_prefactor": 14.7}, {"step": "CH3CH(CH3)O* → CH3C(CH3)O* + H*", "rev-vdW-DF2": [0.26, 0.86, 5.7, 7.0, 7.9], "r²SCAN+rVV10": [0.39, 0.96, 4.6, 6.1, 7.2], "optB88-vdW": [0.34, 0.96, 4.7, 6.2, 7.2], "RPBE": [0.52, 1.05, 3.7, 5.3, 6.5], "bonds_at_the_saddle": "C–H 1.56 Å", "log10_prefactor": 14.6}, {"step": "CH3C(CH3)O* → CH3C(CH3)O(g)", "rev-vdW-DF2": [0.79, 0.79, 10.3, 11.7, 12.6], "r²SCAN+rVV10": [1.1, 1.1, 7.0, 9.0, 10.3], "optB88-vdW": [0.83, 0.83, 9.9, 11.3, 12.3], "RPBE": [-0.46, 0.0, 13.0, 13.1, 13.1], "log10_prefactor": 18.6}, {"step": "C2* + H* → CHC*", "times": "2", "rev-vdW-DF2": [-0.51, 0.79, 5.5, 6.9, 7.9], "r²SCAN+rVV10": [-0.42, 0.86, 4.7, 6.3, 7.4], "optB88-vdW": [-0.53, 0.82, 5.1, 6.6, 7.6], "RPBE": [-0.57, 0.78, 5.6, 7.0, 7.9], "bonds_at_the_saddle": "C–H 1.46 Å", "log10_prefactor": 13.8}, {"step": "2 CHC* → CCHCHC*", "rev-vdW-DF2": [-0.29, 1.1, 1.1, 3.2, 4.6], "r²SCAN+rVV10": [-0.21, 1.11, 1.0, 3.1, 4.5], "optB88-vdW": [-0.34, 1.11, 1.0, 3.1, 4.6], "RPBE": [-0.37, 1.12, 0.9, 3.0, 4.5], "bonds_at_the_saddle": "C–C 1.98 Å", "log10_prefactor": 12.8}]}]}, "competing_reactions": {"fastest_steps_of_each_reactant_and_ligand": {"NiCp2*": [{"step": "NiCp2* → Ni(Cp)* + (Cp)*", "values": "as above"}, {"step": "NiCp2* → Ni(cyclo[CCHCHCHCH])(Cp)* + H*", "rev-vdW-DF2": [-1.88, 0.82, 5.7, 7.0, 7.9], "r²SCAN+rVV10": [-1.97, 0.91, 4.8, 6.2, 7.3], "optB88-vdW": [-1.82, 0.93, 4.6, 6.1, 7.1], "RPBE": [-1.21, 1.05, 3.4, 5.0, 6.2], "bonds_at_the_saddle": "C–H 1.69 Å", "log10_prefactor": 14.2}, {"step": "NiCp2* + H* → Ni(Cp)* + CpH*", "note": "Its top isn't a converged saddle, but is held where a learned potential's was.", "rev-vdW-DF2": [-1.16, 5.4, 6.5, 7.3], "r²SCAN+rVV10": [-1.06, 0.61, 6.2, 7.2, 7.9], "optB88-vdW": [-1.27, 0.73, 4.9, 6.2, 7.0], "RPBE": [-1.0, 0.9, 3.1, 4.6, 5.7], "log10_prefactor": 12.5}, {"step": "NiCp2* → NiCp2(g)", "rev-vdW-DF2": [1.74, 1.74, -1.2, 2.0, 4.2], "r²SCAN+rVV10": [1.64, 1.64, 0.0, 2.9, 4.9], "optB88-vdW": [1.64, 1.64, -0.1, 2.9, 4.9], "RPBE": [-0.05, 0.0, 13.0, 13.1, 13.1], "log10_prefactor": 17.3}], "CH3CH(CH3)OH*": [{"step": "CH3CH(CH3)OH* → CH3CH(CH3)OH(g)", "rev-vdW-DF2": [0.72, 0.72, 9.5, 10.7, 11.5], "r²SCAN+rVV10": [0.9, 0.9, 7.6, 9.1, 10.1], "optB88-vdW": [0.81, 0.81, 8.6, 9.9, 10.8], "RPBE": [-0.09, 0.0, 13.0, 13.1, 13.1], "log10_prefactor": 17.0}, {"step": "CH3CH(CH3)OH* → CH3CH(CH3)O* + H*", "values": "as above"}, {"step": "CH3CH(CH3)OH* → CH3C(CH3)OH* + H*", "rev-vdW-DF2": [0.13, 0.91, 5.2, 6.6, 7.6], "r²SCAN+rVV10": [0.15, 1.09, 3.4, 5.1, 6.3], "optB88-vdW": [0.2, 0.99, 4.4, 5.9, 7.0], "RPBE": [0.59, 1.13, 2.9, 4.7, 6.0], "bonds_at_the_saddle": "C–H 1.73 Å", "log10_prefactor": 14.6}], "(Cp)*": [{"step": "(Cp)* → CHCHCHCHCH*", "rev-vdW-DF2": [0.52, 0.9, 3.6, 5.2, 6.3], "r²SCAN+rVV10": [0.49, 0.91, 3.6, 5.1, 6.3], "optB88-vdW": [0.61, 0.97, 2.9, 4.6, 5.8], "RPBE": [0.7, 1.02, 2.4, 4.2, 5.4], "bonds_at_the_saddle": "C–C 2.04 Å", "log10_prefactor": 13.2}, {"step": "(Cp)* → cyclo[CCHCHCHCH]* + H*", "rev-vdW-DF2": [0.67, 1.19, 2.2, 4.2, 5.6], "r²SCAN+rVV10": [1.25, 1.6, 3.7, 5.1], "optB88-vdW": [0.72, 1.24, 1.6, 3.7, 5.2], "RPBE": [0.74, 1.28, 1.2, 3.4, 4.9], "bonds_at_the_saddle": "C–H 1.89 Å", "log10_prefactor": 14.7}]}, "the_precursor_alone": {"about": "One dose and purge of the precursor on the clean face at 400 °C, in rev-vdW-DF2's simulation.", "gases_given_off_less_taken_up_per_nm2": {"H2(g)": 4.8, "NiCp2(g)": -1.7, "C2H2(g)": 0.012}, "left_on_each_nm2": {"CCHCHC*": 1.9, "CCHCCHC*": 0.88, "CCHC*": 0.85, "CHCCHC*": 0.72}, "one_of_its_routes": "NiCp2(g) → Ni(s) + 2 CCHCCHC* + 3 H2(g)", "steps": [{"step": "NiCp2(g) → NiCp2*", "values": "as above"}, {"step": "NiCp2* → Ni(Cp)* + (Cp)*", "values": "as above"}, {"step": "Ni(Cp)* → Ni* + (Cp)*", "values": "as above"}, {"step": "(Cp)* → CHCHCHCHCH*", "times": "2", "values": "as above"}, {"step": "CHCHCHCHCH* → CHCHCCHCH* + H*", "times": "2", "rev-vdW-DF2": [-0.2, 0.35, 10.6, 11.0, 11.4], "r²SCAN+rVV10": [-0.29, 0.24, 11.8, 12.1, 12.2], "optB88-vdW": [-0.19, 0.39, 10.2, 10.7, 11.1], "RPBE": [-0.16, 0.39, 10.1, 10.7, 11.1], "bonds_at_the_saddle": "C–H 1.65 Å", "log10_prefactor": 14.1}, {"step": "CHCHCCHCH* → CHCHCCHC* + H*", "times": "2", "rev-vdW-DF2": [0.1, 0.72, 6.6, 7.8, 8.6], "r²SCAN+rVV10": [0.14, 0.75, 6.3, 7.5, 8.4], "optB88-vdW": [0.15, 0.77, 6.0, 7.3, 8.2], "RPBE": [0.17, 0.8, 5.7, 7.0, 7.9], "bonds_at_the_saddle": "C–H 1.79 Å", "log10_prefactor": 14.1}, {"step": "CHCHCCHC* → CCHCCHC* + H*", "times": "2", "rev-vdW-DF2": [0.12, 0.75, 6.4, 7.6, 8.4], "r²SCAN+rVV10": [0.19, 0.8, 5.8, 7.1, 8.0], "optB88-vdW": [0.17, 0.81, 5.8, 7.1, 8.0], "RPBE": [0.2, 0.84, 5.4, 6.8, 7.8], "bonds_at_the_saddle": "C–H 1.80 Å", "log10_prefactor": 14.2}, {"step": "2 H* → H2*, with no saddle by assumption", "times": "3", "note": "Many starts of H2* fell apart as they relaxed on the learned potential PET-MAD, so the simulation lets it split and rejoin with no saddle, beside any path that has one. DFT didn't test that.", "reaction_energy_eV": {"rev-vdW-DF2": 0.82, "r²SCAN+rVV10": 0.85, "optB88-vdW": 0.79, "RPBE": 0.76}}, {"step": "H2* → H2(g)", "times": "3", "rev-vdW-DF2": [0.26, 0.26, 11.8, 12.2, 12.4], "r²SCAN+rVV10": [0.35, 0.35, 10.9, 11.4, 11.7], "optB88-vdW": [0.2, 0.2, 12.5, 12.7, 12.9], "RPBE": [0.0, 0.0, 13.0, 13.1, 13.1], "log10_prefactor": 14.4}, {"step": "Ni* → Ni(s)", "values": "as above"}]}, "by_thermodynamics": {"about": "Each reactant's most favourable overall reaction by itself or with the film, whatever its rate, among the calculated solids and this network's gases, by rev-vdW-DF2's free energy at 300 °C.", "NiCp2": {"reaction": "NiCp2(g) → Ni(s) + 15/2 C(s) + 5/2 CH4(g)", "electronic energy, and free energy at 200, 300 and 400 °C with each gas at 1 bar, in eV": {"rev-vdW-DF2": [-5.53, -6.18, -6.31, -6.42], "r²SCAN+rVV10": [-5.37, -6.02, -6.15, -6.26], "optB88-vdW": [-5.64, -6.3, -6.43, -6.54], "RPBE": [-4.35, -5.0, -5.13, -5.24]}, "agreement": "The functionals agree on the sign at 300 °C, where they differ by up to 1.30 eV, or 22% of its mean size."}, "CH3CH(CH3)OH": {"reaction": "CH3CH(CH3)OH(g) → 1/2 C(s) + 1/2 CO2(g) + 2 CH4(g)", "electronic energy, and free energy at 200, 300 and 400 °C with each gas at 1 bar, in eV": {"rev-vdW-DF2": [-0.65, -1.7, -1.89, -2.07], "r²SCAN+rVV10": [-0.63, -1.68, -1.87, -2.05], "optB88-vdW": [-0.7, -1.75, -1.94, -2.12], "RPBE": [-0.94, -1.99, -2.18, -2.36]}, "agreement": "The functionals agree on the sign at 300 °C, where they differ by up to 0.31 eV, or 16% of its mean size."}}, "decomposition_in_the_gas": {"method": "Single points in Gaussian bases in our DFT code, on PBE0-D3(BJ) structures, for the single steps that a search with the learned potential OrbMol-v2 found likeliest. Saddles have transition-state theory's rates, and bonds that break without one a ceiling, from rejoining at every collision. The rates are for 10 Pa of the vapour in 100 Pa of N2, and are forward ones alone, so less is lost where the products rejoin. Surfaces, chains and routes of several steps aren't counted, and can be far faster. Against 5 measured rates of silanes' and aluminium alkyls' eliminations at high pressure, the rates were off by a mean factor of 18.1 in ωB97M-V, 19.8 in PBE0-D3(BJ) and 86.0 in r²SCAN-D4. As free-energy barriers, in ωB97M-V, 8 differences between them of over 0.2 eV (0.68 on average) were 29% off, and 100% had the right sign. So ωB97M-V missed our pass mark (tenfold, with differences under 50% off and 85% right in sign). No transition metal's rate was checked, nor the slowing at low pressure. These rates aren't in the simulation.", "NiCp2": {"fastest_at_400_°C": "NiCp2 → NiCp + Cp", "doubts": ["Some of these results are doubtful; see the notes after them."], "log10 of a ceiling on the calculated channels' forward rate per second at 200, 300 and 400 °C": {"ωB97M-V": [-16.3, -10.0, -5.5], "PBE0-D3(BJ)": [-17.3, -10.8, -6.2], "r²SCAN-D4": [-20.6, -13.5, -8.5], "ωB97M(2)": [-19.8, -12.8, -7.9], "CCSD(T)": [-20.6, -13.5, -8.5]}, "notes_on_the_results": {"doubts": ["ωB97M-V's energy of NiCp2 → NiCp + Cp is 38 kJ/mol below CCSD(T)'s 390 (both electronic), so the main value is unsure."]}}, "CH3CH(CH3)OH": {"fastest_at_400_°C": "CH3CH(CH3)OH → CH3CHCH2 + H2O", "log10 of the calculated channels' forward rate per second at 200, 300 and 400 °C": {"ωB97M-V": [-16.1, -10.9, -7.3], "PBE0-D3(BJ)": [-15.7, -10.5, -6.9], "r²SCAN-D4": [-14.0, -9.2, -5.6], "ωB97M(2)": [-16.6, -11.3, -7.6], "CCSD(T)": [-16.9, -11.6, -7.8]}}}}, "simulated_growth": {"about": "Simulated every 25 °C. Growth is the metal's atoms a nm² in the last cycle, and counts from 0.15. It's unlimited, as in chemical vapour deposition, if it's over 30 or if a dose of the precursor by itself still deposits over a quarter as much after 200 to 1,900 s of it, on the shared steps, which lack any traps or routes that this cycle's add. That deposit may then still be changing, by tenfold or more. What one reactant deposits otherwise is named at about that share, and etching is a net loss of the metal. Such rates assume an endless supply of gas. Self-limited growth needn't be saturated, since the cycle may clear the residues that stop a reactant by itself. A window is where growth is self-limited, the metal's share of the deposit is within 9 at.% of the film's, the precursor doesn't go on depositing with its residues, and no foreign solid is named. One is named only if it's favoured at the end of every dose (in unlimited growth, of the precursor's), among the elements and the incomplete set of compounds, nearly all binary, that were calculated. The face also has to hold over one atom a nm² of each of its foreign elements, even if only in whole ligands, so a solid may be favoured within a window too. Of several, the one that gains most for each of its atoms is named, though another may be more stable. Where the cycles swing, and no solid passes that test in all of them, one that passes it in over half of them is named. All four functionals put every checked deposition from a halide, a carbonyl or RuO4 too far uphill, by about half of its enthalpy's mean size, so a lack of growth, or etching, may be false even where they agree.", "doubt": "With no Hubbard U, rev-vdW-DF2 forms NiO from its elements with a static energy of -1.50 eV, 40% less in size than r²SCAN+rVV10's -2.51, so it may miss an oxide. The precursor's carbon has no sink in the model's main runs, so any that stays shuts the face, and limits the growth by assumption. A lack of deposition by the precursor alone, or a window's upper end, is therefore no sign that it's stable. In the other limit, if its carbon can also become graphite with no barrier, which may be too easy, the precursor alone first goes on depositing at 275 °C in rev-vdW-DF2. Only bare C atoms and chains become graphite, so any other fragments can jam the face, and delay that by over 100 K.", "rev-vdW-DF2": {"outcomes": {"50 to 650 °C": "no growth of Ni, with solid C favoured"}, "°C": [100, 150, 200, 250, 300, 350, 400], "Ni in a cycle": [0, 0, 0, 0, 0, 0, 0], "Ni from the precursor alone, with no sink for its carbon": [0, 0, 0, 0, 0, 0, 0], "Ni from the precursor alone, if its residues can form solids, and its carbon graphite, with no barrier": [0, 0, 0, 0, 2.0, 6.4, 100], "C left in broken ligands by its first dose": [15, 16, 16, 17, 17, 17, 17], "at_400_°C_where_the_cycles_give_no_growth": {"left_on_each_nm2": {"CCHC*": 1.6, "CCHCCHC*": 1.4, "CCHCHC*": 0.95, "CHCCHC*": 0.33}, "most_limiting_step": "C2H2* → C2H2(g), in the dose and purge of CH3CH(CH3)OH. Its barrier on the bare face is 2.83 eV. Made ten times faster both ways, it raises the growth a few cycles later from 0.0013 to 0.0021, the most of 18 tried that pile up no residue. Over the last 20 of 200 more cycles the mean growth is 0.0012 with that haste, and 0.00078 without."}}, "r²SCAN+rVV10": {"outcomes": {"50 to 650 °C": "no growth of Ni, with solid C favoured"}, "°C": [100, 150, 200, 250, 300, 350, 400], "Ni in a cycle": [0, 0, 0, 0, 0, 0, 0], "Ni from the precursor alone, with no sink for its carbon": [0.0055, 0, 0, 0, 0, 0, 0], "Ni from the precursor alone, if its residues can form solids, and its carbon graphite, with no barrier": [0.0056, 0, 0, 1.1, 3.1, 33, 460], "still_changing_in_the_last_cycle": "50 °C", "C left in broken ligands by its first dose": [13, 16, 17, 17, 17, 17, 17], "at_400_°C_where_the_cycles_give_no_growth": {"left_on_each_nm2": {"CCHCCHC*": 2.1, "CCHCHC*": 1.0, "CCHC*": 0.3, "CHCCHC*": 0.29}, "most_limiting_step": "C2H2* → C2H2(g), in the dose and purge of CH3CH(CH3)OH. Its barrier on the bare face is 2.99 eV. Made ten times faster both ways, it raises the growth a few cycles later from 0.00057 to 0.00088, the most of 14 tried that pile up no residue. Over the last 20 of 200 more cycles the mean growth is 0.0022 with that haste, and 0.00045 without."}}, "optB88-vdW": {"outcomes": {"50 to 650 °C": "no growth of Ni, with solid C favoured"}, "°C": [100, 150, 200, 250, 300, 350, 400], "Ni in a cycle": [0, 0, 0, 0, 0, 0, 0], "Ni from the precursor alone, with no sink for its carbon": [0, 0, 0, 0, 0, 0, 0], "Ni from the precursor alone, if its residues can form solids, and its carbon graphite, with no barrier": [0, 0, 0, 0, 1.9, 6.5, 92], "where_the_layer_swings_from_cycle_to_cycle_so_that_the_last_ones'_mean_is_given": "575 to 650 °C", "C left in broken ligands by its first dose": [14, 16, 16, 16, 16, 17, 17], "at_400_°C_where_the_cycles_give_no_growth": {"left_on_each_nm2": {"CCHC*": 1.5, "CCHCCHC*": 1.5, "CCHCHC*": 1.0, "C2*": 0.16}, "most_limiting_step": "None was found within a few cycles, but making CHC* + H* → C2H2* ten times faster both ways helps later. Over the last 20 of 200 more cycles the mean growth is 0.0017 with that haste, and 0.0011 without. No other step was followed so long."}}, "RPBE": {"outcomes": {"50 to 650 °C": "no growth of Ni"}, "°C": [100, 150, 200, 250, 300, 350, 400], "Ni in a cycle": [0, 0, 0, 0, 0, 0, 0], "Ni from the precursor alone, with no sink for its carbon": [0, 0, 0, 0, 0, 0, 0], "Ni from the precursor alone, if its residues can form solids, and its carbon graphite, with no barrier": [0, 0, 0, 0, 0, 0, 0], "C left in broken ligands by its first dose": [0, 0, 0, 0, 0, 0, 0], "at_400_°C_where_the_cycles_give_no_growth": {"left_on_each_nm2": {}, "most_limiting_step": "NiCp2* → Ni(Cp)* + (Cp)*, in the dose and purge of NiCp2. Its barrier on the bare face is 0.67 eV. Made ten times faster both ways, it raises the growth a few cycles later from 6.3e-06 to 5.7e-05, the most of 29 tried that pile up no residue. Over the last 20 of 200 more cycles the mean growth is 5.6e-05 with that haste, and 6.3e-06 without."}}, "rev-vdW-DF2, if every adsorbate crowds every other": {"50 to 650 °C": "no growth of Ni, with solid C favoured"}}, "one_simulated_cycle": {"about": "Cycle 100 of rev-vdW-DF2's simulation at 400 °C, on each nm². Only the largest amounts are given.", "doses": [{"dose": "NiCp2", "gases_given_off_less_taken_up": {}, "left_after_its_purge": {"CCHC*": 1.6, "CCHCCHC*": 1.5, "CCHCHC*": 0.95, "CHCCHC*": 0.33, "C2*": 0.062}}, {"dose": "CH3CH(CH3)OH", "gases_given_off_less_taken_up": {}, "left_after_its_purge": {"CCHC*": 1.6, "CCHCCHC*": 1.4, "CCHCHC*": 0.95, "CHCCHC*": 0.33, "C2*": 0.062}}]}, "simulated_window_up_to_400_°C": {"rev-vdW-DF2": "none", "r²SCAN+rVV10": "none", "optB88-vdW": "none", "RPBE": "none", "agreement": "No functional has one.", "rev-vdW-DF2, if every adsorbate crowds every other": "none"}}